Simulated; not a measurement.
{"formula": "LaY3S6", "space_group": "P2_1/m", "property": "lattice thermal conductivity", "of": {"temperature_K": 300}, "method": {"name": "the phonons' Boltzmann equation with three-phonon, four-phonon and isotope scattering, and wave-like tunnelling between branches, on forces from r²SCAN", "program": "The DFT code, phono3py 4.13 and FourPhonon 1.3, with our own scripts for the force constants", "known_error": "In our test of r²SCAN near 300 K on 44 crystals that are bonded in three dimensions, it lay typically 13% above single crystals' measured values and 50% above polycrystals', and one in ten was off by a factor of 2."}, "notes": ["The crystal is taken as perfectly ordered, and any mixing of its elements on one kind of site, as in a solid solution, would usually lower the conductivity, and greatly if their masses differ widely.", "The conductivity is a mean over directions, for the perfect lattice as it is at 0 K, whether or not that survives to this temperature.", "The force constants were fitted to the forces in 70 randomly displaced supercells, with Born charges found by perturbation theory with r²SCAN.", "The strongest bonds set the cubic forces' share, which says little of a loosely held atom.", "The carriers' medians are weighted by the heat that each mode carries, and that of the free path needn't be the product of the other two. These medians follow whichever modes still carry the heat, so more scattering can raise them.", "Branches are counted from the lowest at each wavevector.", "The phonons' mesh has 325 wavevectors, and a listed mode's share of the heat is that of all its equivalent wavevectors together. The modes nearest Γ also stand for the longer waves that the mesh misses, so their shares, and those of the lowest frequencies, depend on the mesh.", "Tunnelling between branches is in the conductivity, and is left out of the shares of the heat and of the medians.", "The grains' walls are taken to scatter every phonon. The values by axis within one grain have the bulk crystal's tunnelling.", "An element's sites are numbered in the order in which the structure lists them.", "Wavevectors q are in the reciprocal axes of the conventional cell.", "The remaining notes are on the crystal's structure and ground state.", "The gap in r²SCAN is typically 20 to 30% too narrow, by our tests."], "values": {"conductivity_W_per_m_K": 3.4, "conductivity_by_axis_W_per_m_K": {"a": 2.5, "b": 4.5, "c": 3.2}, "isotopically_pure_conductivity_W_per_m_K": 3.5, "conductivity_in_100_nm_grains_W_per_m_K": 2.4, "conductivity_by_axis_within_one_100_nm_grain_W_per_m_K": {"a": 1.6, "b": 3.3, "c": 2.1}, "frequency_below_which_heat_is_carried_in_100_nm_grains_cm-1": {"50%": 65, "90%": 140}, "percent_of_heat_by_the_lowest_three_branches_in_100_nm_grains": 49, "lattice_thermal_diffusivity_mm2_per_s": 2.2, "isochoric_heat_capacity_MJ_per_m3_K": 1.59, "heat_carriers": {"median_free_path_nm": 37, "median_speed_km_per_s": 2.6, "median_lifetime_ps": 14, "percent_of_heat_capacity_that_carries_half_the_heat": 0.86}, "frequency_below_which_heat_is_carried_cm-1": {"50%": 49, "90%": 123}, "percent_of_heat_by_frequency_cm-1": {"0 to 20": 8, "20 to 40": 30, "40 to 60": 23, "60 to 80": 14, "80 to 100": 8, "100 to 120": 7, "120 to 140": 4, "140 to 160": 2, "160 to 180": 1, "over 180": 4}, "percent_of_heat_by_branch": {"1": 18, "2": 23, "3": 22, "4": 4, "5": 3, "6": 4, "7 to 60": 26}, "modes_that_carry_the_most_heat": [{"branch": 3, "at": "q = (0, 1/13, 0)", "equivalent_wavevectors": 2, "frequency_cm-1": 36, "speed_km_per_s": 5.5, "lifetime_ps": 43, "percent_of_heat": 4.1}, {"branch": 3, "at": "q = (0, 0, 1/5)", "equivalent_wavevectors": 2, "frequency_cm-1": 35, "speed_km_per_s": 5.6, "lifetime_ps": 42, "percent_of_heat": 3.7}, {"branch": 3, "at": "q = (0, 1/13, 1/5)", "equivalent_wavevectors": 4, "frequency_cm-1": 49, "speed_km_per_s": 5.2, "lifetime_ps": 19, "percent_of_heat": 2.7}, {"branch": 3, "at": "q = (1/5, 0, 0)", "equivalent_wavevectors": 2, "frequency_cm-1": 34, "speed_km_per_s": 5.2, "lifetime_ps": 33, "percent_of_heat": 2.7}, {"branch": 1, "at": "q = (0, 0, 1/5)", "equivalent_wavevectors": 2, "frequency_cm-1": 18, "speed_km_per_s": 2.9, "lifetime_ps": 88, "percent_of_heat": 2.2}, {"branch": 2, "at": "q = (1/5, 1/13, 0)", "equivalent_wavevectors": 4, "frequency_cm-1": 29, "speed_km_per_s": 3.1, "lifetime_ps": 39, "percent_of_heat": 2.0}, {"branch": 2, "at": "q = (0, 1/13, 1/5)", "equivalent_wavevectors": 4, "frequency_cm-1": 27, "speed_km_per_s": 3.0, "lifetime_ps": 41, "percent_of_heat": 2.0}, {"branch": 3, "at": "q = (1/5, 1/13, 0)", "equivalent_wavevectors": 4, "frequency_cm-1": 45, "speed_km_per_s": 4.7, "lifetime_ps": 17, "percent_of_heat": 1.9}], "heat_capacity_weighted_anharmonic_linewidth_percent_of_frequency": 1.5, "cubic_forces_at_classical_thermal_displacements_percent_of_harmonic": 17, "four_phonon_percent_of_heat_carrying_phonons_scattering": 4, "tunnelling_percent_of_conductivity": 7}, "structure": {"cell": {"a": 11.122, "b": 4.021, "c": 11.392, "beta": 108.75}, "sites": [["La", "2e", 0.0506, 0.25, 0.1949], ["Y", "2e", 0.1614, 0.25, 0.5876], ["Y", "2e", 0.4439, 0.25, 0.333], ["Y", "2e", 0.6794, 0.25, 0.0016], ["S", "2e", 0.1196, 0.25, 0.9628], ["S", "2e", 0.3938, 0.25, 0.5571], ["S", "2e", 0.4776, 0.25, 0.1109], ["S", "2e", 0.7315, 0.25, 0.7709], ["S", "2e", 0.8031, 0.25, 0.2514], ["S", "2e", 0.9179, 0.25, 0.5925]], "relaxed_in": "r²SCAN", "starting_structure": "a calculated one from the Materials Project"}, "ground_state": {"method": "r²SCAN", "program": "dft", "energy_above_hull_meV_per_atom": 0, "magnetic_order": "none"}, "notes_on_the_results": {"notes": ["The conductivity would be 4% higher without four-phonon scattering, and 1% lower in the relaxation-time approximation.", "Our own correction for the longest sound waves, which phono3py's mesh samples poorly, gives 14% of the conductivity.", "Tunnelling isn't calculated again for the mean values without four-phonon scattering, with one isotope of each element and in grains, but is held at 0.23 W/(m K).", "By the fitted force constants, the lowest optical mode at Γ is 53 cm⁻¹, moving the atoms mostly along b, with 65% of its kinetic energy on Y (31% on Y1 and 21% on Y3) and 30% on S; and the lowest mode of the waves that double the cell, at q = (1/2, 0, 0), is 32 cm⁻¹, moving the atoms mostly along b, with 38% of its kinetic energy on Y (34% on Y1), 33% on La and 29% on S (11% on S5 and 10% on S6). Under 40 cm⁻¹ the fit can be off by tens of cm⁻¹, and can hide a weak instability.", "A separate calculation of its harmonic spectrum, by frozen waves, found no imaginary mode at its own wavevectors."]}, "run_times": {"this_property": ["Drawing of randomly displaced supercells: 2 s on 4 vCPUs (AMD EPYC).", "r²SCAN single point, 74 runs: from 10 s (60 atoms, 4 k-points) to 66 s (100 atoms, 2×2×2 k-mesh) on 16 vCPUs (AMD EPYC), summing to 33 min.", "r²SCAN DFPT permittivity and Born charges with their ground state (20 atoms, 48 k-points, further k-points of its own for the field's response): 6 s on one H100 GPU.", "phono3py and FourPhonon, phonon Boltzmann transport with three-phonon scattering and randomly sampled four-phonon processes, after a fit of force constants to given forces (20 atoms, 325 three-phonon q-points): 5.4 min on 16 vCPUs (AMD EPYC).", "Together these used 10 vCPU-hours and 6 s of an H100."]}}